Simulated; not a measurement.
{"formula": "TlPaOBr4", "space_group": "C2/m", "property": "one free layer's structure and bands, and the energy to peel it off the crystal", "method": {"name": "r²SCAN+rVV10, with HSE06 for the gap that is marked so", "program": "dft", "known_error": "In our tests its exfoliation energies lay within the wide scatter of measurements for three crystals and 35% under the one measurement for a fourth, the gaps of 11 monolayers were on average a fifth narrower than tunnelling spectra give on a substrate (which itself narrows them), and the ionisation energies of three dichalcogenides were within 0.15 eV of the usual values on a substrate, so that with the narrow gaps their affinities came out 0.4 to 0.6 eV too large, while wide-gap BN's ionisation energy was 1.5 eV too small. Those tests were all without HSE06."}, "notes": ["Here k is in the reciprocal vectors of the layer's cell.", "The layer's other figures leave out spin–orbit coupling.", "The shortest contact between the crystal's layers is Br–Br.", "The layer was relaxed with about 14 Å of vacuum between its images, keeping its symmetry, and wasn't tested for distortions or unstable vibrations. Its cell is converged to about 0.3% by its stress, with any steps made between relaxations in fixed cells.", "The space group and the ground state are the bulk crystal's, as are the sizes of the errors in the later notes, though their warnings about the method hold for the layer too.", "The remaining notes are on the crystal's structure and ground state.", "Few compounds of Pa have been made, so a missing competing phase is likelier than usual.", "Where empty 5f levels set the gap, that in r²SCAN+rVV10 can be far narrower than a hybrid functional's, and we haven't tested it against measurement.", "With spin–orbit coupling a gap in r²SCAN+rVV10 is usually too narrow, so it needn't be nearer the real one than the gap without."], "caution": "Some of these results are doubtful; see the notes after them.", "structure": {"free_layer": {"layer_group_in_its_standard_setting": "pmmm", "cell": {"a": 4.144, "b": 7.933, "gamma": 90.0}, "columns": ["element", "x", "y", "height_Å"], "atoms": [["Tl", 0.0, 0.0, 0.0], ["Pa", 0.5, 0.5, 0.0], ["O", 0.0, 0.5, 0.0], ["Br", 0.5, 0.2484, -1.907], ["Br", 0.5, 0.7516, -1.907], ["Br", 0.5, 0.2484, 1.907], ["Br", 0.5, 0.7516, 1.907]], "relaxed_in": "r²SCAN+rVV10"}, "bulk_crystal": {"cell": {"a": 13.398, "b": 4.147, "c": 7.993, "beta": 107.53}, "sites": [["Tl", "2a", 0, 0, 0], ["Pa", "2d", 0, 0.5, 0.5], ["O", "2c", 0, 0, 0.5], ["Br", "4i", 0.3512, 0, 0.174], ["Br", "4i", 0.3531, 0, 0.6787]], "relaxed_in": "r²SCAN+rVV10", "starting_structure": "a calculated one, made by putting other elements into a structure from the Materials Project or the Crystallography Open Database and relaxing it with the learned potential PET-OMat"}}, "values": {"exfoliation_energy_meV_per_Å2": 13.3, "exfoliation_energy_meV_per_atom": 63, "layer_band_gap_eV": 2.3, "layer_gap_is_direct": false, "layer_least_direct_gap_eV": 2.4, "layer_valence_top_at": "a point near k = (0.15, 0.5)", "layer_conduction_bottom_at": "S", "layer_band_gap_hse06_eV": 3.38, "layer_band_gap_with_spin_orbit_eV": 2.11, "layer_ionisation_energy_eV": 7.47, "layer_electron_affinity_eV": 5.17, "layer_magnetic_order": "none", "layer_thickness_between_outermost_nuclei_Å": 3.81, "layer_strain_when_freed_percent": {"least": -0.8, "greatest": -0.1}, "layer_spacing_in_the_crystal_Å": 6.39, "shortest_contact_between_layers_Å": 3.85}, "ground_state": {"method": "r²SCAN+rVV10", "program": "dft", "energy_above_hull_meV_per_atom": 0, "magnetic_order": "none"}, "notes_on_the_results": {"notes": ["Where the edges lie is less sure than the gap, since other valleys may come close.", "In HSE06, by the DFT code, at the same positions and without spin–orbit coupling, the layer's gap is 3.38 eV, indirect by 0.14 eV. Spin–orbit coupling, which is left out, may narrow this gap, as it does those of UO₃'s forms by 0.4 to 1.0 eV (Wei et al., 2025). Without it, HSE06's gaps for four of those are 0.3 to 1.3 eV wider than the measured ones. The crystal's gap in HSE06 is 3.31 eV.", "In the DFT code's r²SCAN+rVV10, the layer's gap is 2.11 eV with spin–orbit coupling and 2.30 eV without."]}, "run_times": {"this_property": ["r²SCAN+rVV10 single point, 6 runs (7 atoms): from 8 s (90 k-points) to 14 s (18 k-points, cell with vacuum) on 4 vCPUs (AMD EPYC), summing to 59 s.", "r²SCAN+rVV10 relaxation in a fixed cell, 4 runs (7 atoms, 18 k-points, cell with vacuum): from 14 s (3 steps) to 21 s (4 steps) on 4 vCPUs (AMD EPYC), summing to 64 s.", "r²SCAN+rVV10 single point with band energies, 4 runs (7 atoms, cell with vacuum): from 7 s (16 k-points, bands at 45 k-points) to 8 s (16 k-points, bands at 44 k-points) on 16 vCPUs (AMD EPYC), summing to 31 s.", "r²SCAN+rVV10 single point with band energies, 2 runs (7 atoms, bands at 30 k-points, cell with vacuum): 17 s (18 k-points) and 20 s (16 k-points) on 4 vCPUs (AMD EPYC).", "HSE06 single point with band energies (7 atoms, 24 k-points, bands at 5 k-points, cell with vacuum): 1.7 min on 32 vCPUs (AMD EPYC).", "HSE06 single point with band energies (7 atoms, 60 k-points, bands at 4 k-points): 82 s on 16 vCPUs (AMD EPYC).", "r²SCAN+rVV10+SOC single point with band energies, 2 runs (7 atoms, 12 k-points, cell with vacuum): 9 s (bands at 14 k-points) and 12 s (with a search for the band edges over many further k-points) on 16 vCPUs (AMD EPYC).", "Together these used 1.7 vCPU-hours."]}}